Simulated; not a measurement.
{"formula": "Ba2Ca2Bi2Se", "space_group": "I4/mmm", "property": "spin–orbit splittings at the band edges", "method": {"name": "r²SCAN with spin–orbit coupling", "program": "dft", "known_error": "In our tests on 11 semiconductors with no atom heavier than tellurium, r²SCAN's split-off energies were typically 5% under the measured ones (in Carrier and Wei, arXiv:cond-mat/0403409), while its gaps are usually too narrow, and its spin splittings have had only one test against measurement (Sakano et al., arXiv:1205.3005)."}, "notes": ["The bands, and so the gap, were made self-consistent with spin–orbit coupling, with no atom moved.", "The crystal has an inversion, which with time reversal keeps every level twofold, so no band's spins are split.", "Coordinates of k are in the reciprocal axes of the conventional cell.", "The remaining notes are on the crystal's structure and ground state.", "The ground state's two gaps alone don't show whether spin–orbit coupling has inverted the bands.", "Without spin–orbit coupling, the gap in r²SCAN+rVV10 of a compound of Pb, Bi or Po can be far wider than the real one, as it is in PbTe and Bi₂Te₃.", "With spin–orbit coupling a gap in r²SCAN+rVV10 is usually too narrow, unless the bands are inverted, so it needn't be nearer the real one than the gap without."], "caution": "Some of these results are doubtful; see the notes after them.", "values": {"r²SCAN_gap_without_the_coupling_eV": 0.77, "r²SCAN_gap_with_the_coupling_eV": 0.33, "valence_top_at": "zone-boundary point k = (0, 0, 1)", "conduction_bottom_at": "zone-boundary point k = (0, 0, 1)", "valence_spin_splitting_meV": 0, "valence_spin_splitting_coefficient_α_eV_Å": 0, "conduction_spin_splitting_meV": 0, "conduction_spin_splitting_coefficient_α_eV_Å": 0}, "structure": {"cell": {"a": 5.377, "c": 18.264}, "sites": [["Ba", "4e", 0, 0, 0.1759], ["Ca", "4c", 0, 0.5, 0], ["Bi", "4e", 0, 0, 0.3734], ["Se", "2a", 0, 0, 0]], "relaxed_in": "r²SCAN+rVV10", "starting_structure": "a calculated one from the Alexandria database"}, "ground_state": {"method": "r²SCAN+rVV10", "program": "dft", "energy_above_hull_meV_per_atom": 34, "magnetic_order": "none"}, "notes_on_the_results": {"notes": ["In so narrow a gap the coupling may have inverted the bands, which this calculation doesn't check.", "Without the coupling, neither edge is a threefold level that lies clear of the other bands, so no split-off energy is given."]}, "run_times": {"this_property": ["r²SCAN single point, 2 runs (7 atoms): 9 s (36 k-points) and 11 s (147 k-points) on 4 vCPUs (AMD EPYC).", "r²SCAN single point with band energies, 2 runs (7 atoms, 100 k-points): 9 s (bands at 10 k-points) and 15 s (bands at 59 k-points) on 4 vCPUs (AMD EPYC).", "r²SCAN+SOC single point with band energies (7 atoms, 75 k-points, with a search for the band edges over many further k-points): 13 s on 16 vCPUs (AMD EPYC).", "Together these used 6.4 vCPU-minutes."]}}